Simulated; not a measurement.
{"formula": "TiCrB4", "space_group": "Immm", "property": "Bader charges", "method": {"name": "r²SCAN, with Bader's analysis of the density", "program": "our DFT code", "known_error": "In our tests on over 100 crystals, our DFT code's and VASP's mean charges of an element differed by 0.01 e in the median, and by about 0.3 e at most, in perchlorates, where our DFT code's match a calculation with all the electrons."}, "notes": ["A Bader charge is not an oxidation state: in a salt it's usually smaller, and in an alloy it also counts how the atoms share the space.", "Our own script averages the atoms' charges, and gives any maximum of the density on a bond between two like atoms of a non-metal or metalloid to those atoms.", "Electrons between the atoms, as in an electride, count as an atom's unless the density has a maximum there.", "The remaining notes are on the crystal's structure and ground state.", "r²SCAN puts the magnetic metals Cr, Fe and Co too low in energy beside many of their compounds, so one that has been made can seem unstable, most of all where that element is among its competing phases.", "r²SCAN can give a metal moments that are too large, or that the real one lacks, and can choose the wrong order."], "caution": "The crystal's structure or ground state is in some doubt; see the notes after the results.", "values": {"mean_charges_e": {"Ti": 1.55, "Cr": 1.09, "B": -0.66}, "mean_basin_volumes_Å3": {"Ti": 8.0, "Cr": 8.7, "B": 8.1}}, "structure": {"cell": {"a": 3.019, "b": 5.169, "c": 6.281}, "sites": [["Ti", "2a", 0, 0, 0], ["Cr", "2c", 0.5, 0.5, 0], ["B", "8l", 0, 0.333, 0.2497]], "relaxed_in": "r²SCAN", "starting_structure": "a calculated one from the Open Quantum Materials Database"}, "ground_state": {"method": "r²SCAN", "program": "our DFT code", "energy_above_hull_meV_per_atom": 23, "magnetic_order": "ferromagnetic"}, "notes_on_the_results": {"notes": ["The remaining notes are on the crystal's structure and ground state.", "Another structure of this formula, one from the Materials Project in space group P6/mmm, lies 9 meV per atom below the crystal."]}, "run_times": {"this_property": ["Our DFT code, r²SCAN single point with Bader charges (6 atoms, 1,728 k-points, spin-polarised): 53 s on 4 vCPUs (AMD EPYC)."]}}